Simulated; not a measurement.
{"formula": "CaAu10In", "space_group": "Pmmm", "property": "relaxed structure and formation energy", "method": {"name": "r²SCAN", "program": "dft", "known_error": "On alloys and other crystals with few anions or none in our tests, it missed measured formation enthalpies by 0.05 eV per atom and volumes by 1.5% on average. Its competing phases and elements may have used any of our builds. Put on one zero, their energies agreed within 0.13 meV per atom in nine of ten, but about one magnetic run in fifty ended in another state."}, "notes": ["A learned potential took the relaxation's first steps, and DFT finished it. No distortion of lower symmetry was looked for, except any that an order of spins or orbitals brings, so the crystal may be unstable against one.", "The values with spin–orbit coupling rest on a further run, with no atom moved. All the others leave it out.", "The hull is built from a list of measured and predicted phases of these elements, in the same method. Most of those were relaxed by a learned potential and then loosely by DFT, which in a few left the potential's cell as it was.", "In our tests the cohesive energies of 22 transition metals missed by 0.4 eV per atom on average, and a compound carries its elements' errors in proportion.", "The states at the Fermi level are averaged over about 0.1 eV.", "A label such as Au1 counts that element's sites, in the structure's order.", "The formation energy is relative to fcc Ca, fcc Au and tetragonal In.", "Our list of phases has no other structure of this formula, so none was compared."], "values": {"formation_energy_eV_per_atom": -0.22, "energy_above_hull_meV_per_atom": 54, "cohesive_energy_eV_per_atom": 3.45, "band_gap_eV": 0.0, "states_at_fermi_level_per_eV_per_atom": 0.33, "unenhanced_sommerfeld_coefficient_mJ_per_K2_per_mol_of_atoms": 0.77, "density_g_per_cm3": 14.25, "volume_Å3_per_atom": 20.64, "magnetic_order": "none", "formation_energy_with_spin_orbit_eV_per_atom": -0.225, "band_gap_with_spin_orbit_eV": 0.0, "states_at_fermi_level_with_spin_orbit_per_eV_per_atom": 0.32, "dimensions_of_bonding": 3, "is_polar": false, "nearest_neighbours_Å": {"Au–Au": 2.71, "Au–In": 3.03, "Ca–Au": 3.19}, "neighbours": {"Ca": "18 Au at 3.19 to 3.65 Å", "Au1": "8 Au at 2.80 Å and 4 In at 3.65 Å [distorted icosahedron]", "Au2": "8 Au (4 at 2.71 and 4 at 2.89 Å) and 4 Ca at 3.65 Å", "Au3": "9 Au at 2.80 to 3.17 Å, 1 Ca at 3.19 Å and 2 In at 3.21 Å", "Au4": "9 Au at 2.80 to 3.42 Å, 1 In at 3.03 Å and 2 Ca at 3.29 Å", "Au5": "8 Au at 2.71 to 2.88 Å, 2 Ca at 3.54 Å and 2 In at 3.67 Å [distorted icosahedron]", "In": "18 Au (6 at 3.03 to 3.21 and 12 at 3.65 to 3.67 Å)"}, "lowest_mixture_of_other_formulas": [{"formula": "CaAu6", "space_group": "C2/c", "share_of_atoms": 0.583, "formation_energy_eV_per_atom": -0.388, "structure_is_from": "OQMD"}, {"formula": "Au10In3", "space_group": "P6_3/m", "share_of_atoms": 0.217, "formation_energy_eV_per_atom": -0.131, "structure_is_from": "the Materials Project"}, {"formula": "Au5In", "space_group": "R32", "share_of_atoms": 0.2, "formation_energy_eV_per_atom": -0.095, "structure_is_from": "Alexandria"}], "energy_above_that_mixture_meV_per_atom": 54}, "structure": {"cell": {"a": 4.658, "b": 5.61, "c": 9.476}, "sites": [["Ca", "1a", 0, 0, 0], ["Au", "1d", 0.5, 0, 0.5], ["Au", "1f", 0.5, 0.5, 0], ["Au", "2q", 0, 0, 0.3362], ["Au", "2r", 0, 0.5, 0.1805], ["Au", "4v", 0.5, 0.243, 0.2422], ["In", "1g", 0, 0.5, 0.5]], "relaxed_in": "r²SCAN", "before_relaxation": {"source": "a calculated one from the Alexandria database", "space_group": "Pmmm", "cell": {"a": 4.671, "b": 5.672, "c": 9.655}, "sites": [["Ca", "1a", 0, 0, 0], ["Au", "1d", 0.5, 0, 0.5], ["Au", "1f", 0.5, 0.5, 0], ["Au", "2q", 0, 0, 0.3366], ["Au", "2r", 0, 0.5, 0.1776], ["Au", "4v", 0.5, 0.2436, 0.2424], ["In", "1g", 0, 0.5, 0.5]]}}, "notes_on_the_results": {"notes": ["No lower state came from starting with parallel spins."]}, "run_times": {"relaxation_and_ground_state": ["The learned potential PET-MAD, first guess at the structure, which DFT may not use (12 atoms): 15 s on 4 vCPUs (AMD EPYC).", "r²SCAN single point, 4 runs (12 atoms): from 17 s (144 k-points, light settings) to 36 s (144 k-points, spin-polarised, light settings) on 4 vCPUs (Intel Xeon), summing to 1.8 min.", "r²SCAN single point (12 atoms, 378 k-points): 18 s on 16 vCPUs (Intel Xeon).", "r²SCAN relaxation, 2 runs (12 atoms): 25 s (150 k-points, 6 steps) and 30 s (378 k-points, 5 steps) on 16 vCPUs (Intel Xeon).", "r²SCAN single point with band energies (12 atoms, 180 k-points, bands at 170 k-points): 27 s on 16 vCPUs (Intel Xeon).", "r²SCAN single point with density of states (12 atoms, 105 k-points, 840-point k-mesh for the density of states): 24 s on 16 vCPUs (Intel Xeon).", "r²SCAN+SOC single point with density of states (12 atoms, 105 k-points, 840-point k-mesh for the density of states): 2.0 min on 16 vCPUs (Intel Xeon).", "Together these used 73 vCPU-minutes."]}}